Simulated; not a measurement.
{"formula": "Zn2TeSe", "space_group": "R3m", "property": "point defect", "of": {"defect": "Zn vacancy", "site": ["Zn", "3a", 0, 0, 0.4894]}, "method": {"name": "r²SCAN+rVV10 supercell at one k-point, searched from several starting structures in PBEsol, corrected for its size, and set against HSE06's band edges", "program": "VASP 6.6.1, with our DFT code for the band edges and the permittivity, and pydefect 0.10.1 for the correction", "known_error": "This sort of defect wasn't checked systematically, but donors' levels deeper than 0.1 eV were 0.4 eV from measured ones on average, and anion vacancies' 0.6 eV; formation energies were 0.5 eV off for Schottky and Frenkel pairs, nearly all in halides, and a like calculation of neutral oxygen vacancies was 0.8 eV off."}, "notes": ["Charges from +2 to −2 were calculated, in a supercell of 48 atoms whose images lie 11.0 Å apart. There, at one mean-value k-point, away from Γ, VASP relaxed 14 defect structures with PBEsol, and then, with r²SCAN+rVV10, the best at each charge that the defect held. A relaxation stops, often at its first step in the second functional, once it is predicted to gain under 4 meV more in the first or 8 meV in the second, and that gain is counted. One that runs out of steps may have up to 50 meV left. The size correction (after Kumagai and Oba) uses a static permittivity of 10.0 to 10.2 by axis. Of two sites it is on the one that is lowest at a charge of −2, by 0.10 eV in PBEsol. Its other charges were started only there, and on another site its levels may differ.", "At a charge of 0 or above, the vacancy's holes can bond the anions around it in many ways. So further starting structures brought those anions together, or moved one towards the empty site. The most promising new structures, if any, were also relaxed in r²SCAN+rVV10, and count where it finds them clearly lower. A still lower one isn't ruled out.", "Only the nearest neighbours are listed, so longer bonds may be left out.", "The remaining notes are on the crystal's structure and ground state.", "Without spin–orbit coupling, a narrow gap in r²SCAN+rVV10 of a compound of Sb, Te, Hg or Tl can be too wide as well as too narrow.", "With spin–orbit coupling a gap in r²SCAN+rVV10 is usually too narrow, so it needn't be nearer the real one than the gap without."], "caution": "Some of these results are doubtful; see the notes after them.", "values": {"host_band_gap_eV": 1.55, "stable_charges": [0, -1, -2], "transition_levels": [{"charges": "0/-1", "above_valence_band_eV": 0.06, "below_conduction_band_eV": 1.48, "kind": "shallow acceptor"}, {"charges": "-1/-2", "above_valence_band_eV": 0.25, "below_conduction_band_eV": 1.3, "kind": "shallow acceptor"}], "formation_energy_with_fermi_level_at_valence_band_top_eV": {"+2": 2.81, "0": 2.06, "-1": 2.12, "-2": 2.37}, "formation_energy_with_fermi_level_in_mid_gap_eV": 0.82, "growth_for_these_energies": {"favours_the_defect": "most", "chemical_potentials_from_elements_at_0_K_eV": {"Zn": -1.07}, "in_equilibrium_with": ["the phases into which the crystal would decompose, in its place", "elemental Te", "solid ZnTe from the Materials Project"]}, "opposite_growth": {"chemical_potentials_from_elements_at_0_K_eV": {"Zn": 0.0}, "in_equilibrium_with": ["the phases into which the crystal would decompose, in its place", "elemental Zn"], "adds_to_formation_energy_eV": 1.07}}, "structure": {"cell": {"a": 4.151, "c": 20.311}, "sites": [["Zn", "3a", 0, 0, 0], ["Zn", "3a", 0, 0, 0.4894], ["Te", "3a", 0, 0, 0.6189], ["Se", "3a", 0, 0, 0.1201]], "relaxed_in": "r²SCAN+rVV10", "starting_structure": "a calculated one from the Materials Project"}, "ground_state": {"method": "r²SCAN+rVV10", "program": "our DFT code", "energy_above_hull_meV_per_atom": 31, "magnetic_order": "none"}, "notes_on_the_results": {"notes": ["Aligned by the mean electrostatic potential, HSE06's valence-band top lies 0.26 eV below r²SCAN+rVV10's, and its conduction-band bottom 0.26 eV above r²SCAN+rVV10's, whose gap is 1.02 eV with the supercell's settings. These values leave out spin–orbit coupling, which narrows the ground state's gap by 0.26 eV. Unless it is said below, a deep level stays put while those edges move, so its depth changes by that edge's shift.", "The level (0/−1) is shallow: no deeper state of its hole was found by a search that began in PBEsol, and a hydrogen-like model with a calculated band mass of 0.47 free-electron masses binds it by roughly 0.062 eV. The level (−1/−2) is shallow: no deeper state of its hole was found by a search that began in PBEsol, and a hydrogen-like model with a calculated band mass of 0.47 free-electron masses binds it by roughly 0.25 eV. No positive state was found to be stable in the gap (though the crossing (+2/−2) lies only 0.11 eV inside the valence band).", "At a charge of −2, its 3 nearest Se (at first 2.51 Å away) move about 0.05 Å inwards, and its nearest Te (at first 2.63 Å away) moves about 0.2 Å inwards.", "At a charge of +2 it or the atoms near it can rearrange, but the best such structure that was found misses being stable by 0.76 eV where it comes nearest: one Te atom nearby moves 3.0 Å, into the empty site, and then has 3 Se at 2.75 to 2.81 Å.", "These energies put the crystal 31 meV per atom above its competing phases of other formulas, so it is taken as level with them, which narrows the chemical potentials' range or fixes them.", "With the Fermi level at the valence-band top, the formation energy is 3.32 eV at a charge of +1. By these runs that charge is never stable, and in a larger cell the defect may not keep it.", "With the Fermi level less than 0.36 eV below the conduction-band bottom its energy is below zero, so it would form until it had pushed the Fermi level back.", "The remaining notes are on the crystal's structure and ground state.", "Another structure of this formula, one from Alexandria in space group I-42d, lies 17 meV per atom below the crystal."]}, "run_times": {"this_property": ["Our DFT code, r²SCAN single point, 2 runs (4 atoms): 4 s (108 k-points) and 7 s (392 k-points) on 4 vCPUs.", "Our DFT code, r²SCAN single point with band energies, 3 runs (4 atoms): from 5 s (108 k-points, bands at 68 k-points) to 9 s (108 k-points, bands at 3 k-points) on 4 vCPUs, summing to 19 s.", "Our DFT code, HSE06 single point (4 atoms, 196 k-points): 26 s on 16 vCPUs (Intel Xeon).", "Our DFT code, r²SCAN DFPT Γ-point phonons, permittivity and Born charges with their ground state (4 atoms, 256 k-points, 864-point k-mesh for the density and further k-points of its own for the field's response): 2.5 min on 4 vCPUs (Intel Xeon Platinum 8488C).", "pydefect, finite-size charge corrections, 10 runs: 2 to 3 s each on 4 vCPUs (AMD EPYC), summing to 23 s.", "Its runs, timed or not, include those on the perfect crystal, and any on an element, but not those behind its hull of competing phases."]}}